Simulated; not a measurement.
{"formula": "Sc5In", "space_group": "Amm2", "property": "orbital make-up of the electronic states", "method": {"name": "r²SCAN, with Löwdin's projections of the states", "program": "our DFT code", "known_error": "In our tests on 61 crystals, our DFT code and VASP agreed within 0.05 eV on a centre and 1 point on a share nine times in ten, but another choice of orbitals often changes a share by 10 to 60% of itself, and typically moves a centre by 0.1 eV, or by 0.3 for an early metal's d and 0.7 for a metal's p."}, "notes": ["Our DFT code projects the states on free atoms' orbitals, made orthogonal by Löwdin's method, and our own script averages over energy, so counts and shares are approximate.", "A shell's centre is the mean energy of the middle 80% of its filled states, over all its element's atoms, and its marks are the means around their 10% and 90% points. Its count includes its share of the bonds, so a formally empty shell has one too.", "Energies are from the Fermi level, and states are counted down to −17 eV. A shell may have gaps between its marks, so its centre is a mean and needn't be a level. Weight in a distant band can pull a mark far out, and the centre too.", "Densities of states are of both spins, and are converged to about 5%, except beside narrow peaks and in dips. Those at the Fermi level are averaged over about 0.1 eV, so beside a steep edge they take in its tail.", "The rest of the states lies in shells that aren't named, such as most elements' outer s, or in no orbital, as between the atoms. Most metals' empty p shells aren't projected on, so their neighbours' counts and shares take in part of that weight.", "The d shell of Sc is wide enough to take in part of the neighbours' states, so its weight in the filled states and at the Fermi level can be too high.", "These states are calculated without spin–orbit coupling, which would split In 5p."], "caution": "The crystal's structure or ground state is in some doubt; see the notes after the results.", "structure": {"cell": {"a": 5.108, "b": 3.359, "c": 16.843}, "sites": [["Sc", "2a", 0, 0, 0], ["Sc", "2a", 0, 0, 0.3214], ["Sc", "2a", 0, 0, 0.6597], ["Sc", "2b", 0.5, 0, 0.2095], ["Sc", "2b", 0.5, 0, 0.8766], ["In", "2b", 0.5, 0, 0.547]], "relaxed_in": "r²SCAN", "starting_structure": "a calculated one from the Alexandria database"}, "values": {"filled_shells": {"Sc 3d": {"electrons_per_atom": 1.8, "centre_eV": -0.84, "lower_mark_eV": -2.3, "upper_mark_eV": -0.2}, "In 5s": {"electrons_per_atom": 1.3, "centre_eV": -5.61, "lower_mark_eV": -7.1, "upper_mark_eV": -2.6}, "In 5p": {"electrons_per_atom": 2.7, "centre_eV": -1.99, "lower_mark_eV": -4.5, "upper_mark_eV": -0.5}}, "states_at_the_fermi_level_per_eV_per_atom": 0.94, "mean_states_per_eV_per_atom_in_ranges_from_the_fermi_level": {"−1.5 to 0 eV": 1.1, "−0.3 to 0 eV": 1.23, "0 to 0.3 eV": 1.01, "0 to 1.5 eV": 1.22}, "shares_at_the_fermi_level_percent": {"Sc 3d": 81, "In 5p": 5, "the rest": 14}, "states_at_the_fermi_level_per_eV_per_atom_of_its_element": {"Sc 3d": 0.91, "In 5s": 0.016, "In 5p": 0.28}}, "ground_state": {"method": "r²SCAN", "program": "our DFT code", "energy_above_hull_meV_per_atom": 90, "magnetic_order": "antiferromagnetic", "kind_of_order_is_decided_in_this_method": false}, "notes_on_the_results": {"notes": ["Within 1.5 eV of the Fermi level the density of states, per eV and atom and averaged over about 0.1 eV, is highest (1.83) at the upper end of that range. Within 1.5 eV of the Fermi level it is lowest (0.69) at the lower end of that range.", "The remaining notes are on the crystal's structure and ground state.", "Another structure of this formula, one from Alexandria in space group Cmmm, lies 40 meV per atom below the crystal.", "The magnetic order is undecided, since the lowest states are too close to rank with confidence. DFT often gives a metal weak moments that the real one lacks, so this one's may not be real."]}, "run_times": {"this_property": ["Our DFT code, r²SCAN single point with density of states (12 atoms, 231 k-points, 1,040-point k-mesh for the density of states, spin-polarised): 4.5 min on 16 vCPUs (Intel Xeon)."]}}